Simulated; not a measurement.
{"formula": "BiRhGeO6", "space_group": "P-31c", "property": "band gap", "method": {"name": "HSE06, without phonons or spin–orbit coupling", "program": "dft", "known_error": "In our one test on a magnet of a 4d or 5d metal HSE06's gap was about 2 eV wider than the measured one, and in 44 magnetic insulators of 3d metals it missed by 0.7 eV on average."}, "notes": ["Spin–orbit coupling, which is left out, may narrow or close this gap.", "In our tests on 266 insulators with bismuth, it took 0.45 eV off the gap in the median, and up to 1.7.", "HSE06's band edges were sought on its k-mesh, at points where the ground state's bands lie at or near their edges, and where its own levels pointed to a narrower gap. So a place that symmetry doesn't fix is usually taken from those bands, and is only rough.", "HSE06 with spin–orbit coupling isn't set up here for magnets.", "An atomic sphere holds only a third to three quarters of a 4d or 5d ion's spin.", "Coordinates of k are in the reciprocal axes of the conventional cell.", "The remaining notes are on the crystal's structure and ground state.", "Without a U, r²SCAN can turn an insulating oxide or halide with moments into a metal.", "The magnetic orders were compared without spin–orbit coupling, which is strong on Rh, and can change which is lowest.", "r²SCAN can give a metal moments that are too large, or that the real one lacks, and can choose the wrong order."], "caution": "Some of these results are doubtful; see the notes after them.", "structure": {"cell": {"a": 5.073, "c": 9.789}, "sites": [["Bi", "2b", 0, 0, 0], ["Rh", "2c", "1/3", "2/3", 0.25], ["Ge", "2d", "2/3", "1/3", 0.25], ["O", "12i", 0.0088, 0.3766, 0.6415]], "relaxed_in": "r²SCAN", "starting_structure": "a calculated one from the Alexandria database"}, "values": {"band_gap_eV": 0.55, "gap_type": "indirect, but nearly direct", "valence_top_at": "Γ", "conduction_bottom_at": "near k = (0, 0, 0.33)", "least_direct_gap_eV": 0.57, "least_direct_gap_at": "Γ", "band_gap_with_spin_orbit_eV": null, "sizes_of_the_largest_moments_within_atomic_spheres_μB": {"Rh": 0.86, "O": 0.1}}, "ground_state": {"method": "r²SCAN", "program": "dft", "energy_above_hull_meV_per_atom": 73, "band_gap_eV": 0.0, "band_gap_with_spin_orbit_eV": 0.0, "magnetic_order": "antiferromagnetic"}, "notes_on_the_results": {"notes": ["At their nearest, the two edges' k-points lie 0.21 Å⁻¹ apart.", "HSE06 can hold up moments and open a false gap in a compound of a 4d or 5d metal that is really a metal, as many ruthenates and molybdates are.", "The structure was relaxed as a metal's, since r²SCAN leaves it no gap.", "The remaining notes are on the crystal's structure and ground state.", "The Rh ions lie on a symmetry axis and, by a rough count from the net moment, may have their d level partly filled. Uniform strains that split it led to no clearly lower state, but no run started from a Jahn–Teller distortion that alternates from ion to ion. So r²SCAN could have missed a gap that needs such a distortion, or an order of the orbitals or charges."]}, "run_times": {"this_property": ["HSE06 single point with band energies, 3 runs (18 atoms, 75 k-points, spin-polarised): from 1.9 min (bands at 3 k-points) to 2.2 min (bands at 6 k-points) on 16 vCPUs (AMD EPYC), summing to 6.2 min.", "PBEsol+U single point, 2 runs (18 atoms, 12 k-points, spin-polarised): 11 to 12 s each on 4 vCPUs (AMD EPYC).", "PBEsol+U search for the lowest filling of the orbitals (18 atoms, 12 k-points, spin-polarised, light settings): 90 s on 4 vCPUs (AMD EPYC).", "PBEsol+U single point, 4 runs (18 atoms, 12 k-points, spin-polarised): 10 to 24 s each on 4 vCPUs (AMD EPYC), summing to 60 s.", "Together these used 1.8 vCPU-hours."]}}